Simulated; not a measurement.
{"formula": "SrPdAgSb2", "space_group": "I-4m2", "property": "orbital make-up of the electronic states", "method": {"name": "r²SCAN+rVV10, with Löwdin's projections of the states", "program": "our DFT code", "known_error": "In our tests on 61 crystals, our DFT code and VASP agreed within 0.05 eV on a centre and 1 point on a share nine times in ten, but another choice of orbitals often changes a share by 10 to 60% of itself, and typically moves a centre by 0.1 eV, or by 0.3 for an early metal's d and 0.7 for a metal's p."}, "notes": ["Our DFT code projects the states on free atoms' orbitals, made orthogonal by Löwdin's method, and our own script averages over energy, so counts and shares are approximate.", "A shell's centre is the mean energy of the middle 80% of its filled states, over all its element's atoms, and its marks are the means around their 10% and 90% points. Its count includes its share of the bonds, so a formally empty shell has one too.", "Energies are from the Fermi level, and states are counted down to −12 eV, or −17 for Sb 5s and Sb 5p. A shell may have gaps between its marks, so its centre is a mean and needn't be a level. Weight in a distant band can pull a mark far out, and the centre too.", "Densities of states are of both spins, and are converged to about 5%, except beside narrow peaks and in dips. Those at the Fermi level are averaged over about 0.1 eV, so beside a steep edge they take in its tail.", "The rest of the states lies in shells that aren't named, such as most elements' outer s, or in no orbital, as between the atoms. Most metals' empty p shells aren't projected on, so their neighbours' counts and shares take in part of that weight.", "The empty d shell of Sr is projected on for the shares, and not for the counts.", "The d shell of Sr is wide enough to take in part of the neighbours' states, so its weight at the Fermi level can be too high.", "These states are calculated without spin–orbit coupling, which would split Sb 5p."], "values": {"filled_shells": {"Pd 4d": {"electrons_per_atom": 9.5, "centre_eV": -2.99, "lower_mark_eV": -4.3, "upper_mark_eV": -1.4}, "Ag 4d": {"electrons_per_atom": 9.8, "centre_eV": -5.47, "lower_mark_eV": -6.0, "upper_mark_eV": -3.9}, "Sb 5s": {"electrons_per_atom": 1.7, "centre_eV": -9.98, "lower_mark_eV": -11.4, "upper_mark_eV": -4.2}, "Sb 5p": {"electrons_per_atom": 3.9, "centre_eV": -3.41, "lower_mark_eV": -6.1, "upper_mark_eV": -0.8}}, "states_at_the_fermi_level_per_eV_per_atom": 0.24, "mean_states_per_eV_per_atom_in_ranges_from_the_fermi_level": {"−1.5 to 0 eV": 0.46, "−0.3 to 0 eV": 0.28, "0 to 0.3 eV": 0.23, "0 to 1.5 eV": 0.31}, "shares_at_the_fermi_level_percent": {"Sb 5p": 51, "Pd 4d": 19, "Sr 4d": 14, "Sb 5s": 4, "Ag 4d": 4, "the rest": 8}, "states_at_the_fermi_level_per_eV_per_atom_of_its_element": {"Sr 4d": 0.17, "Pd 4d": 0.23, "Ag 4d": 0.051, "Sb 5s": 0.027, "Sb 5p": 0.31}}, "structure": {"cell": {"a": 4.609, "c": 11.522}, "sites": [["Sr", "2a", 0, 0, 0], ["Pd", "2c", 0, 0.5, 0.25], ["Ag", "2d", 0, 0.5, 0.75], ["Sb", "4e", 0, 0, 0.3768]], "relaxed_in": "r²SCAN+rVV10", "starting_structure": "a calculated one from the Alexandria database"}, "ground_state": {"method": "r²SCAN+rVV10", "program": "our DFT code", "energy_above_hull_meV_per_atom": 68, "magnetic_order": "none"}, "notes_on_the_results": {"notes": ["Within 1.5 eV of the Fermi level the density of states, per eV and atom and averaged over about 0.1 eV, is highest (0.72) at −1.45 eV. Within 1.5 eV of the Fermi level it is lowest (0.21) at +0.30 eV."]}, "run_times": {"this_property": ["Our DFT code, r²SCAN+rVV10 single point with density of states, 2 runs (5 atoms, 8×8×8 k-mesh, 15×15×15 k-mesh for the density of states): 21 to 23 s each on 16 vCPUs (Intel Xeon).", "Of these, the runs added for the analysis of the shells (methods run: r²SCAN+rVV10) used 5.6 vCPU-minutes.", "Of these, the runs added for the analysis of the Fermi level (methods run: r²SCAN+rVV10) used 6.1 vCPU-minutes.", "A calculation may also rest on runs that weren't added for it."]}}